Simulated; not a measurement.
{"formula": "BaIrZn2Al", "space_group": "P4/mmm", "property": "relaxed structure and formation energy", "method": {"name": "r²SCAN", "program": "dft", "known_error": "On alloys and other crystals with few anions or none in our tests, it missed measured formation enthalpies by 0.05 eV per atom and volumes by 1.5% on average. Its competing phases and elements may have used any of our builds. Put on one zero, their energies agreed within 0.13 meV per atom in nine of ten, but about one magnetic run in fifty ended in another state."}, "notes": ["A learned potential took the relaxation's first steps, and DFT finished it. No distortion of lower symmetry was looked for, except any that an order of spins or orbitals brings, so the crystal may be unstable against one.", "The values with spin–orbit coupling rest on a further run, with no atom moved. All the others leave it out.", "The hull is built from a list of measured and predicted phases of these elements, in the same method. Most of those were relaxed by a learned potential and then loosely by DFT, which in a few left the potential's cell as it was.", "In our tests the cohesive energies of 22 transition metals missed by 0.4 eV per atom on average, and a compound carries its elements' errors in proportion.", "The states at the Fermi level are averaged over about 0.1 eV.", "The formation energy is relative to bcc Ba, fcc Ir, hcp Zn and fcc Al.", "Our list of phases has no other structure of this formula, so none was compared."], "structure": {"cell": {"a": 4.932, "c": 4.728}, "sites": [["Ba", "1a", 0, 0, 0], ["Ir", "1d", 0.5, 0.5, 0.5], ["Zn", "2e", 0, 0.5, 0.5], ["Al", "1c", 0.5, 0.5, 0]], "relaxed_in": "r²SCAN", "before_relaxation": {"source": "a calculated one from the Alexandria database", "space_group": "P4/mmm", "cell": {"a": 4.976, "c": 4.766}, "sites": [["Ba", "1a", 0, 0, 0], ["Ir", "1d", 0.5, 0.5, 0.5], ["Zn", "2e", 0, 0.5, 0.5], ["Al", "1c", 0.5, 0.5, 0]]}}, "values": {"formation_energy_eV_per_atom": -0.499, "energy_above_hull_meV_per_atom": 53, "cohesive_energy_eV_per_atom": 3.64, "band_gap_eV": 0.0, "states_at_fermi_level_per_eV_per_atom": 0.27, "unenhanced_sommerfeld_coefficient_mJ_per_K2_per_mol_of_atoms": 0.63, "density_g_per_cm3": 7.04, "volume_Å3_per_atom": 23.0, "magnetic_order": "none", "formation_energy_with_spin_orbit_eV_per_atom": -0.495, "band_gap_with_spin_orbit_eV": 0.0, "states_at_fermi_level_with_spin_orbit_per_eV_per_atom": 0.25, "dimensions_of_bonding": 3, "is_polar": false, "nearest_neighbours_Å": {"Ir–Al": 2.36, "Ir–Zn": 2.47, "Ba–Zn": 3.42}, "neighbours": {"Ba": "8 Zn at 3.42 Å and 4 Al at 3.49 Å [cuboctahedron]", "Ir": "2 Al at 2.36 Å and 4 Zn at 2.47 Å", "Zn": "2 Ir at 2.47 Å (180° apart), 4 Ba at 3.42 Å and 4 Al at 3.42 Å", "Al": "2 Ir at 2.36 Å (180° apart), 8 Zn at 3.42 Å and 4 Ba at 3.49 Å"}, "shortest_distances_of_other_pairs_Å": {"Zn–Zn": 3.49}, "lowest_mixture_of_other_formulas": [{"formula": "Ba2Zn3", "space_group": "Immm", "share_of_atoms": 0.429, "formation_energy_eV_per_atom": -0.215, "structure_is_from": "Alexandria"}, {"formula": "IrAl", "space_group": "Pm-3m", "share_of_atoms": 0.4, "formation_energy_eV_per_atom": -1.037, "structure_is_from": "the Materials Project"}, {"formula": "BaZn5", "space_group": "Cmcm", "share_of_atoms": 0.171, "formation_energy_eV_per_atom": -0.26, "structure_is_from": "the Materials Project"}], "energy_above_that_mixture_meV_per_atom": 53}, "notes_on_the_results": {"notes": ["No lower state came from starting with parallel spins.", "Its electrons could fill whole bands, but these overlap the next by at least 0.79 eV."]}, "run_times": {"relaxation_and_ground_state": ["The learned potential PET-MAD, first guess at the structure, which DFT may not use (5 atoms): 12 s on 4 vCPUs (Intel Xeon).", "r²SCAN single point, 5 runs (5 atoms): from 5 s (250 k-points, light settings) to 9 s (700 k-points) on 4 vCPUs (Intel Xeon), summing to 39 s.", "r²SCAN relaxation (5 atoms, 320 k-points, 5 steps): 11 s on 4 vCPUs (Intel Xeon).", "r²SCAN single point with band energies (5 atoms, 384 k-points, bands at 193 k-points): 10 s on 4 vCPUs (Intel Xeon).", "r²SCAN single point with density of states (5 atoms, 250 k-points, 2,000-point k-mesh for the density of states): 11 s on 4 vCPUs (Intel Xeon).", "r²SCAN+SOC single point with density of states (5 atoms, 250 k-points, 2,000-point k-mesh for the density of states): 15 s on 16 vCPUs (AMD EPYC).", "Together these used 9.5 vCPU-minutes."]}}